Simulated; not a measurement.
{"material": "amorphous Ti₀.₇Sc₀.₃O₁.₁₃N₀.₄₈ on GaN", "family": "amorphous insulators on GaN and silicon carbide", "design": {"channel": "GaN", "host": "Ti", "guest": "Sc", "share": 0.3, "nitrogen": 0.3}, "what": "one periodic stack of amorphous Ti₀.₇Sc₀.₃O₁.₁₃N₀.₄₈ and GaN(0001), with two interfaces", "formula": "Ga120Sc13Ti30H18N143O54", "method": "Quenched from the melt with the learned potential PET-MAD, and partly relaxed in r²SCAN with the channel's inner planes held. The barriers use this stack's line-up, HSE06 edges for the channel, and dielectric-dependent PBE0 edges for the vibrating glass. The channel is two mirrored halves, whose backs are capped with hydrogen and face each other across a gap.", "check_against_measurements": {"summary": "Barriers for holes were compared with 18 photoemission values from three groups, mostly of simple oxides on GaN. A change of insulator within one group's values was 0.63 eV off, against 1.03 eV for predicting no change, but among the metal oxides alone it was hardly better than predicting no change. Barriers for electrons failed the same check (1.6 eV off, no better than no change), and oxynitrides, the interface's own dipole and the other properties are unchecked.", "properties": {"barrier for holes": {"bar": "missed, with an error in a change of 0.63 eV, where 0.5 was allowed and predicting no change gives 1.03", "least_change_taken_as_resolved": "0.65 eV"}}, "failed": {"barrier for electrons": "an error in a change of 1.63 eV, against a bar of 0.50 and 1.60 for predicting no change"}}, "known_limit": "Against 12 measured cases on GaN and SiC, ten of this method's conduction edges were within about 0.8 eV, as often high as low. MgO's was about 3 eV too low, and that of an oxide of Al and Ti 1.5 eV too high. So a change in the barrier for electrons between insulators was no better than predicting none.", "caveats": ["By our own rule, a cell is partly crystallised if its cations' strongest Bragg peak is over half a perfect crystal's. Glassy ones have 0.15 to 0.4 of it, and some lie between.", "The hybrid's gaps of these glasses can miss those of real films by about 2 eV either way. Silica's is 9.9 eV against a measured 8.9 (Afanas'ev and Stesmans, 2000), and MgO's barriers on GaN are 2.3 eV for holes and 0.1 for electrons, against a measured 1.2 and 2.8 (Supardan and colleagues, 2019)."], "against_photoemission": "This very pair wasn't compared. In the check's TiO₂ on GaN, the insulator's conduction edge over the channel's valence edge is 0.53 eV above one group's measured value, and the barrier for holes is 0.34 eV above one group's measured value. Nitrogen moves the valence edge, and this design may miss by another amount.", "quench_ps": 13.8, "partly_crystallised": false, "strongest_bragg_peak_of_the_cations": 0.48, "barriers_ev": {"electrons": 0.381, "holes": -0.22}, "r2scan_gap_at_one_k_point_ev": 1.832, "largest_force_left_ev_angstrom": 0.056, "structure_from_learned_potential": {"lattice_angstrom": [[9.567, 5.524, 0.0], [-9.567, 5.524, 0.0], [0.0, 0.0, 45.09]], "sites_fractional": [["Ga", 0.9972, 0.4967, 0.623], ["Ga", 0.1636, 0.828, 0.6214], ["Ga", 0.9973, 0.993, 0.6213], ["Ga", 0.1613, 0.3284, 0.6204], ["Ga", 0.3315, 0.6628, 0.6222], ["Ga", 0.3312, 0.1625, 0.6221], ["Ga", 0.4967, 0.4971, 0.6221], ["Ga", 0.6595, 0.8273, 0.6229], ["Ga", 0.4971, 0.9953, 0.6215], ["Ga", 0.6661, 0.333, 0.624], ["Ga", 0.8332, 0.6643, 0.6224], ["Ga", 0.8316, 0.163, 0.6236], ["N", 0.1644, 0.6622, 0.6078], ["N", 0.3304, 0.9964, 0.6079], ["N", 0.164, 0.1618, 0.6076], ["N", 0.3311, 0.4961, 0.6076], ["N", 0.4968, 0.8296, 0.6074], ["N", 0.4982, 0.3307, 0.6089], ["N", 0.6646, 0.6629, 0.6084], ["N", 0.8291, 0.9937, 0.6092], ["N", 0.6642, 0.165, 0.6094], ["N", 0.831, 0.4972, 0.6081], ["N", 0.9982, 0.8282, 0.6073], ["N", 0.9961, 0.3306, 0.6075], ["Ga", 0.1662, 0.6657, 0.5647], ["Ga", 0.3329, 0.9995, 0.5646], ["Ga", 0.1666, 0.166, 0.5644], ["Ga", 0.3334, 0.4999, 0.5644], ["Ga", 0.4997, 0.8327, 0.5645], ["Ga", 0.5003, 0.3331, 0.5651], ["Ga", 0.6666, 0.6664, 0.5649], ["Ga", 0.8326, 0.9992, 0.5652], ["Ga", 0.6667, 0.167, 0.5654], ["Ga", 0.8331, 0.4996, 0.565], ["Ga", 0.9998, 0.8324, 0.5643], ["Ga", 0.9992, 0.3333, 0.5646], ["N", 0.0, 0.5, 0.5505], ["N", 0.1667, 0.8333, 0.5505], ["N", 0.0, 0.0, 0.5505], ["N", 0.1667, 0.3333, 0.5505], ["N", 0.3333, 0.6667, 0.5505], ["N", 0.3333, 0.1667, 0.5505], ["N", 0.5, 0.5, 0.5505], ["N", 0.6667, 0.8333, 0.5505], ["N", 0.5, 0.0, 0.5505], ["N", 0.6667, 0.3333, 0.5505], ["N", 0.8333, 0.6667, 0.5505], ["N", 0.8333, 0.1667, 0.5505], ["Ga", 0.0, 0.5, 0.5071], ["Ga", 0.1667, 0.8333, 0.5071], ["Ga", 0.0, 0.0, 0.5071], ["Ga", 0.1667, 0.3333, 0.5071], ["Ga", 0.3333, 0.6667, 0.5071], ["Ga", 0.3333, 0.1667, 0.5071], ["Ga", 0.5, 0.5, 0.5071], ["Ga", 0.6667, 0.8333, 0.5071], ["Ga", 0.5, 0.0, 0.5071], ["Ga", 0.6667, 0.3333, 0.5071], ["Ga", 0.8333, 0.6667, 0.5071], ["Ga", 0.8333, 0.1667, 0.5071], ["N", 0.1667, 0.6667, 0.4929], ["N", 0.3333, 1.0, 0.4929], ["N", 0.1667, 0.1667, 0.4929], ["N", 0.3333, 0.5, 0.4929], ["N", 0.5, 0.8333, 0.4929], ["N", 0.5, 0.3333, 0.4929], ["N", 0.6667, 0.6667, 0.4929], ["N", 0.8333, 1.0, 0.4929], ["N", 0.6667, 0.1667, 0.4929], ["N", 0.8333, 0.5, 0.4929], ["N", 0.0, 0.8333, 0.4929], ["N", 1.0, 0.3333, 0.4929], ["Ga", 0.1667, 0.6667, 0.4495], ["Ga", 0.3333, 1.0, 0.4495], ["Ga", 0.1667, 0.1667, 0.4495], ["Ga", 0.3333, 0.5, 0.4495], ["Ga", 0.5, 0.8333, 0.4495], ["Ga", 0.5, 0.3333, 0.4495], ["Ga", 0.6667, 0.6667, 0.4495], ["Ga", 0.8333, 1.0, 0.4495], ["Ga", 0.6667, 0.1667, 0.4495], ["Ga", 0.8333, 0.5, 0.4495], ["Ga", 0.0, 0.8333, 0.4495], ["Ga", 1.0, 0.3333, 0.4495], ["N", 0.0, 0.5, 0.4353], ["N", 0.1667, 0.8333, 0.4353], ["N", 0.0, 0.0, 0.4353], ["N", 0.1667, 0.3333, 0.4353], ["N", 0.3333, 0.6667, 0.4353], ["N", 0.3333, 0.1667, 0.4353], ["N", 0.5, 0.5, 0.4353], ["N", 0.6667, 0.8333, 0.4353], ["N", 0.5, 0.0, 0.4353], ["N", 0.6667, 0.3333, 0.4353], ["N", 0.8333, 0.6667, 0.4353], ["N", 0.8333, 0.1667, 0.4353], ["Ga", 0.0, 0.5, 0.3919], ["Ga", 0.1667, 0.8333, 0.3919], ["Ga", 0.0, 0.0, 0.3919], ["Ga", 0.1667, 0.3333, 0.3919], ["Ga", 0.3333, 0.6667, 0.3919], ["Ga", 0.3333, 0.1667, 0.3919], ["Ga", 0.5, 0.5, 0.3919], ["Ga", 0.6667, 0.8333, 0.3919], ["Ga", 0.5, 0.0, 0.3919], ["Ga", 0.6667, 0.3333, 0.3919], ["Ga", 0.8333, 0.6667, 0.3919], ["Ga", 0.8333, 0.1667, 0.3919], ["N", 0.1667, 0.6667, 0.3777], ["N", 0.3333, 1.0, 0.3777], ["N", 0.1667, 0.1667, 0.3777], ["N", 0.3333, 0.5, 0.3777], ["N", 0.5, 0.8333, 0.3777], ["N", 0.5, 0.3333, 0.3777], ["N", 0.6667, 0.6667, 0.3777], ["N", 0.8333, 1.0, 0.3777], ["N", 0.6667, 0.1667, 0.3777], ["N", 0.8333, 0.5, 0.3777], ["N", 0.0, 0.8333, 0.3777], ["N", 1.0, 0.3333, 0.3777], ["H", 0.3333, 1.0, 0.355], ["H", 0.1667, 0.1667, 0.355], ["H", 0.3333, 0.5, 0.355], ["H", 0.5, 0.8333, 0.355], ["H", 0.6667, 0.6667, 0.355], ["H", 0.6667, 0.1667, 0.355], ["H", 0.8333, 0.5, 0.355], ["H", 0.0, 0.8333, 0.355], ["H", 1.0, 0.3333, 0.355], ["Ga", 0.9974, 0.4967, 0.999], ["Ga", 0.1639, 0.8335, 0.9985], ["Ga", 0.9959, 0.9976, 0.0003], ["Ga", 0.1631, 0.3288, 0.0031], ["Ga", 0.3307, 0.6663, 0.004], ["Ga", 0.3326, 0.1687, 0.0032], ["Ga", 0.4995, 0.5008, 0.0013], ["Ga", 0.6659, 0.8355, 0.0014], ["Ga", 0.4967, 0.9989, 0.9983], ["Ga", 0.664, 0.3306, 0.9962], ["Ga", 0.83, 0.6657, 0.0001], ["Ga", 0.8272, 0.1619, 0.999], ["N", 0.1621, 0.667, 0.014], ["N", 0.331, 0.9984, 0.0138], ["N", 0.1632, 0.1631, 0.0156], ["N", 0.331, 0.4983, 0.0153], ["N", 0.4977, 0.8346, 0.0148], ["N", 0.5006, 0.3345, 0.0146], ["N", 0.6656, 0.6682, 0.015], ["N", 0.8321, 0.9998, 0.0149], ["N", 0.662, 0.1639, 0.0136], ["N", 0.8313, 0.498, 0.0125], ["N", 0.9983, 0.8318, 0.0139], ["N", 0.9943, 0.329, 0.0141], ["Ga", 0.165, 0.6668, 0.0576], ["Ga", 0.3334, 0.999, 0.0574], ["Ga", 0.166, 0.1657, 0.0585], ["Ga", 0.3337, 0.4996, 0.0585], ["Ga", 0.5006, 0.8348, 0.058], ["Ga", 0.5014, 0.3339, 0.0576], ["Ga", 0.667, 0.6671, 0.0579], ["Ga", 0.8335, 0.0006, 0.0578], ["Ga", 0.666, 0.1666, 0.0568], ["Ga", 0.8325, 0.4991, 0.0566], ["Ga", 0.0, 0.8332, 0.0573], ["Ga", 0.9982, 0.3325, 0.0575], ["N", 0.0, 0.5, 0.0718], ["N", 0.1667, 0.8333, 0.0718], ["N", 0.0, 0.0, 0.0718], ["N", 0.1667, 0.3333, 0.0718], ["N", 0.3333, 0.6667, 0.0718], ["N", 0.3333, 0.1667, 0.0718], ["N", 0.5, 0.5, 0.0718], ["N", 0.6667, 0.8333, 0.0718], ["N", 0.5, 0.0, 0.0718], ["N", 0.6667, 0.3333, 0.0718], ["N", 0.8333, 0.6667, 0.0718], ["N", 0.8333, 0.1667, 0.0718], ["Ga", 0.0, 0.5, 0.1152], ["Ga", 0.1667, 0.8333, 0.1152], ["Ga", 0.0, 0.0, 0.1152], ["Ga", 0.1667, 0.3333, 0.1152], ["Ga", 0.3333, 0.6667, 0.1152], ["Ga", 0.3333, 0.1667, 0.1152], ["Ga", 0.5, 0.5, 0.1152], ["Ga", 0.6667, 0.8333, 0.1152], ["Ga", 0.5, 0.0, 0.1152], ["Ga", 0.6667, 0.3333, 0.1152], ["Ga", 0.8333, 0.6667, 0.1152], ["Ga", 0.8333, 0.1667, 0.1152], ["N", 0.1667, 0.6667, 0.1294], ["N", 0.3333, 1.0, 0.1294], ["N", 0.1667, 0.1667, 0.1294], ["N", 0.3333, 0.5, 0.1294], ["N", 0.5, 0.8333, 0.1294], ["N", 0.5, 0.3333, 0.1294], ["N", 0.6667, 0.6667, 0.1294], ["N", 0.8333, 1.0, 0.1294], ["N", 0.6667, 0.1667, 0.1294], ["N", 0.8333, 0.5, 0.1294], ["N", 0.0, 0.8333, 0.1294], ["N", 1.0, 0.3333, 0.1294], ["Ga", 0.1667, 0.6667, 0.1728], ["Ga", 0.3333, 1.0, 0.1728], ["Ga", 0.1667, 0.1667, 0.1728], ["Ga", 0.3333, 0.5, 0.1728], ["Ga", 0.5, 0.8333, 0.1728], ["Ga", 0.5, 0.3333, 0.1728], ["Ga", 0.6667, 0.6667, 0.1728], ["Ga", 0.8333, 1.0, 0.1728], ["Ga", 0.6667, 0.1667, 0.1728], ["Ga", 0.8333, 0.5, 0.1728], ["Ga", 0.0, 0.8333, 0.1728], ["Ga", 1.0, 0.3333, 0.1728], ["N", 0.0, 0.5, 0.187], ["N", 0.1667, 0.8333, 0.187], ["N", 0.0, 0.0, 0.187], ["N", 0.1667, 0.3333, 0.187], ["N", 0.3333, 0.6667, 0.187], ["N", 0.3333, 0.1667, 0.187], ["N", 0.5, 0.5, 0.187], ["N", 0.6667, 0.8333, 0.187], ["N", 0.5, 0.0, 0.187], ["N", 0.6667, 0.3333, 0.187], ["N", 0.8333, 0.6667, 0.187], ["N", 0.8333, 0.1667, 0.187], ["Ga", 0.0, 0.5, 0.2304], ["Ga", 0.1667, 0.8333, 0.2304], ["Ga", 0.0, 0.0, 0.2304], ["Ga", 0.1667, 0.3333, 0.2304], ["Ga", 0.3333, 0.6667, 0.2304], ["Ga", 0.3333, 0.1667, 0.2304], ["Ga", 0.5, 0.5, 0.2304], ["Ga", 0.6667, 0.8333, 0.2304], ["Ga", 0.5, 0.0, 0.2304], ["Ga", 0.6667, 0.3333, 0.2304], ["Ga", 0.8333, 0.6667, 0.2304], ["Ga", 0.8333, 0.1667, 0.2304], ["N", 0.1667, 0.6667, 0.2446], ["N", 0.3333, 1.0, 0.2446], ["N", 0.1667, 0.1667, 0.2446], ["N", 0.3333, 0.5, 0.2446], ["N", 0.5, 0.8333, 0.2446], ["N", 0.5, 0.3333, 0.2446], ["N", 0.6667, 0.6667, 0.2446], ["N", 0.8333, 1.0, 0.2446], ["N", 0.6667, 0.1667, 0.2446], ["N", 0.8333, 0.5, 0.2446], ["N", 0.0, 0.8333, 0.2446], ["N", 1.0, 0.3333, 0.2446], ["H", 0.3333, 1.0, 0.2672], ["H", 0.1667, 0.1667, 0.2672], ["H", 0.3333, 0.5, 0.2672], ["H", 0.5, 0.8333, 0.2672], ["H", 0.6667, 0.6667, 0.2672], ["H", 0.6667, 0.1667, 0.2672], ["H", 0.8333, 0.5, 0.2672], ["H", 0.0, 0.8333, 0.2672], ["H", 1.0, 0.3333, 0.2672], ["Ti", 0.6463, 0.4929, 0.7531], ["Ti", 0.5392, 0.4533, 0.8353], ["O", 0.4491, 0.1384, 0.9109], ["N", 0.1765, 0.2785, 0.7574], ["O", 0.4904, 0.5012, 0.6648], ["N", 0.9963, 0.0127, 0.9582], ["O", 0.0037, 0.1667, 0.9152], ["N", 0.619, 0.1447, 0.7782], ["O", 0.3201, 0.1683, 0.961], ["O", 0.8366, 0.3483, 0.8081], ["N", 0.9337, 0.3079, 0.8664], ["Ti", 0.4857, 0.8089, 0.9422], ["O", 0.8395, 0.3612, 0.7134], ["Ti", 0.54, 0.6988, 0.7598], ["N", 0.0138, 0.1129, 0.7142], ["N", 0.6534, 0.839, 0.9587], ["Ti", 0.0788, 0.3073, 0.8866], ["O", 0.8468, 0.1693, 0.6634], ["O", 0.8094, 0.8302, 0.7028], ["O", 0.1655, 0.8568, 0.9568], ["O", 0.6718, 0.6453, 0.7778], ["N", 0.4171, 0.534, 0.8536], ["Sc", 0.8634, 0.8277, 0.7858], ["O", 0.3157, 0.3134, 0.7047], ["O", 0.4839, 0.7054, 0.9112], ["Ti", 0.355, 0.3138, 0.7691], ["O", 0.7111, 0.0359, 0.9049], ["Sc", 0.6474, 0.1527, 0.9338], ["Ti", 0.7986, 0.981, 0.7241], ["N", 0.0745, 0.2928, 0.8174], ["Ti", 0.1, 0.0521, 0.7432], ["Ti", 0.3334, 0.9716, 0.6863], ["Ti", 0.6467, 0.2431, 0.8149], ["O", 0.4973, 0.6931, 0.7184], ["O", 0.9943, 0.675, 0.7091], ["Ti", 0.2854, 0.4618, 0.8223], ["O", 0.5137, 0.3007, 0.7492], ["O", 0.6272, 0.1496, 0.8484], ["Sc", 0.3159, 0.1727, 0.878], ["Ti", 0.9962, 0.4032, 0.8304], ["N", 0.6663, 0.5233, 0.7118], ["N", 0.4684, 0.9745, 0.9544], ["O", 0.1823, 0.249, 0.8645], ["O", 0.1749, 0.0282, 0.914], ["O", 0.9159, 0.0281, 0.8547], ["O", 0.4566, 0.1147, 0.711], ["Sc", 0.2855, 0.7357, 0.7968], ["O", 0.0158, 0.3877, 0.7657], ["O", 0.1693, 0.9942, 0.7079], ["O", 0.6445, 0.9733, 0.7098], ["O", 0.1925, 0.0418, 0.84], ["Ti", 0.175, 0.9622, 0.8017], ["N", 0.6152, 0.5541, 0.9055], ["Sc", 0.4991, 0.3106, 0.6954], ["O", 0.3318, 0.152, 0.6637], ["Ti", 0.9756, 0.8287, 0.6927], ["Ti", 0.4099, 0.5186, 0.8939], ["O", 0.471, 0.9638, 0.6623], ["N", 0.9884, 0.4992, 0.6655], ["O", 0.3406, 0.3243, 0.9101], ["Ti", 0.3055, 0.4623, 0.683], ["O", 0.0272, 0.9828, 0.662], ["O", 0.1653, 0.5672, 0.828], ["O", 0.2695, 0.0989, 0.7654], ["Ti", 0.8232, 0.0002, 0.9313], ["O", 0.826, 0.6906, 0.9591], ["Ti", 0.4925, 0.8231, 0.6899], ["N", 0.7241, 0.8721, 0.7582], ["O", 0.6703, 0.3618, 0.6653], ["N", 0.32, 0.6454, 0.6646], ["N", 0.3222, 0.8196, 0.7073], ["N", 0.1601, 0.3155, 0.6629], ["O", 0.9331, 0.6984, 0.8952], ["O", 0.6081, 0.382, 0.8059], ["O", 0.7217, 0.9985, 0.8169], ["O", 0.6146, 0.7891, 0.6632], ["Ti", 0.6716, 0.6564, 0.684], ["O", 0.8203, 0.5102, 0.7606], ["Sc", 0.7654, 0.0912, 0.8597], ["Ti", 0.7746, 0.6838, 0.8821], ["O", 0.7976, 0.1309, 0.9585], ["Sc", 0.0102, 0.684, 0.7563], ["Sc", 0.5206, 0.3631, 0.9327], ["O", 0.3326, 0.6591, 0.9618], ["Ti", 0.1414, 0.156, 0.9389], ["N", 0.3604, 0.3546, 0.8088], ["Sc", 0.4378, 0.0751, 0.7554], ["Ti", 0.6668, 0.9941, 0.7808], ["Ti", 0.1803, 0.6619, 0.685], ["Sc", 0.8142, 0.3175, 0.7579], ["O", 0.0338, 0.492, 0.9588], ["N", 0.6464, 0.3092, 0.9554], ["N", 0.2085, 0.4771, 0.9049], ["Ti", 0.0674, 0.1165, 0.8339], ["O", 0.3485, 0.5869, 0.7888], ["O", 0.1767, 0.6616, 0.7611], ["N", 0.0295, 0.7878, 0.7969], ["O", 0.7095, 0.6228, 0.8444], ["O", 0.8356, 0.1323, 0.7561], ["Ti", 0.328, 0.0258, 0.9402], ["Sc", 0.9722, 0.3143, 0.6882], ["Ti", 0.6709, 0.683, 0.9391], ["O", 0.3277, 0.9381, 0.7941], ["O", 0.1648, 0.8165, 0.6633], ["Ti", 0.1551, 0.1523, 0.6835], ["O", 0.4531, 0.4933, 0.7527], ["N", 0.0254, 0.0426, 0.791], ["Ti", 0.1828, 0.4912, 0.9446], ["N", 0.8065, 0.8344, 0.9122], ["O", 0.4953, 0.3175, 0.8611], ["O", 0.9754, 0.8566, 0.7445], ["O", 0.1765, 0.491, 0.7082], ["O", 0.1776, 0.3308, 0.9614], ["Sc", 0.2093, 0.4936, 0.7521], ["Ti", 0.0153, 0.2158, 0.7783], ["Ti", 0.8381, 0.4958, 0.6873], ["O", 0.4889, 0.8325, 0.7754], ["O", 0.5233, 0.5153, 0.9606], ["N", 0.8332, 0.6734, 0.6651], ["Sc", 0.9909, 0.8292, 0.9299]]}, "structure_after_r2scan": {"lattice_angstrom": [[9.567, 5.524, 0.0], [-9.567, 5.524, 0.0], [0.0, 0.0, 45.09]], "sites_fractional": [["Ga", 0.0006, 0.5002, 0.6228], ["Ga", 0.1673, 0.8315, 0.6214], ["Ga", 0.0012, 0.9961, 0.6213], ["Ga", 0.1645, 0.3313, 0.6203], ["Ga", 0.3349, 0.6663, 0.6219], ["Ga", 0.3346, 0.1654, 0.6219], ["Ga", 0.5002, 0.5, 0.6219], ["Ga", 0.6625, 0.8302, 0.6225], ["Ga", 0.5004, 0.9985, 0.6214], ["Ga", 0.6697, 0.3366, 0.6239], ["Ga", 0.8364, 0.6679, 0.6221], ["Ga", 0.8352, 0.1665, 0.6237], ["N", 0.1678, 0.6657, 0.6076], ["N", 0.3338, 0.9993, 0.6077], ["N", 0.1672, 0.1646, 0.6075], ["N", 0.3343, 0.4989, 0.6075], ["N", 0.5001, 0.8329, 0.6072], ["N", 0.5015, 0.3335, 0.6087], ["N", 0.6673, 0.6658, 0.6081], ["N", 0.8326, 0.9967, 0.6092], ["N", 0.6675, 0.1681, 0.6094], ["N", 0.8341, 0.5004, 0.608], ["N", 0.0018, 0.8315, 0.6072], ["N", 0.9994, 0.3336, 0.6074], ["Ga", 0.1666, 0.6662, 0.5647], ["Ga", 0.3333, 0.9998, 0.5646], ["Ga", 0.1669, 0.1664, 0.5644], ["Ga", 0.3337, 0.5002, 0.5645], ["Ga", 0.4999, 0.8331, 0.5644], ["Ga", 0.5007, 0.3335, 0.5651], ["Ga", 0.6669, 0.6667, 0.5649], ["Ga", 0.833, 0.9997, 0.5653], ["Ga", 0.6671, 0.1675, 0.5655], ["Ga", 0.8334, 0.4999, 0.565], ["Ga", 0.0002, 0.8328, 0.5643], ["Ga", 0.9996, 0.3337, 0.5647], ["N", 0.0, 0.5, 0.5505], ["N", 0.1667, 0.8333, 0.5505], ["N", 0.0, 0.0, 0.5505], ["N", 0.1667, 0.3333, 0.5505], ["N", 0.3333, 0.6667, 0.5505], ["N", 0.3333, 0.1667, 0.5505], ["N", 0.5, 0.5, 0.5505], ["N", 0.6667, 0.8333, 0.5505], ["N", 0.5, 0.0, 0.5505], ["N", 0.6667, 0.3333, 0.5505], ["N", 0.8333, 0.6667, 0.5505], ["N", 0.8333, 0.1667, 0.5505], ["Ga", 0.0, 0.5, 0.5071], ["Ga", 0.1667, 0.8333, 0.5071], ["Ga", 0.0, 0.0, 0.5071], ["Ga", 0.1667, 0.3333, 0.5071], ["Ga", 0.3333, 0.6667, 0.5071], ["Ga", 0.3333, 0.1667, 0.5071], ["Ga", 0.5, 0.5, 0.5071], ["Ga", 0.6667, 0.8333, 0.5071], ["Ga", 0.5, 0.0, 0.5071], ["Ga", 0.6667, 0.3333, 0.5071], ["Ga", 0.8333, 0.6667, 0.5071], ["Ga", 0.8333, 0.1667, 0.5071], ["N", 0.1667, 0.6667, 0.4929], ["N", 0.3333, 1.0, 0.4929], ["N", 0.1667, 0.1667, 0.4929], ["N", 0.3333, 0.5, 0.4929], ["N", 0.5, 0.8333, 0.4929], ["N", 0.5, 0.3333, 0.4929], ["N", 0.6667, 0.6667, 0.4929], ["N", 0.8333, 1.0, 0.4929], ["N", 0.6667, 0.1667, 0.4929], ["N", 0.8333, 0.5, 0.4929], ["N", 0.0, 0.8333, 0.4929], ["N", 1.0, 0.3333, 0.4929], ["Ga", 0.1667, 0.6667, 0.4495], ["Ga", 0.3333, 1.0, 0.4495], ["Ga", 0.1667, 0.1667, 0.4495], ["Ga", 0.3333, 0.5, 0.4495], ["Ga", 0.5, 0.8333, 0.4495], ["Ga", 0.5, 0.3333, 0.4495], ["Ga", 0.6667, 0.6667, 0.4495], ["Ga", 0.8333, 1.0, 0.4495], ["Ga", 0.6667, 0.1667, 0.4495], ["Ga", 0.8333, 0.5, 0.4495], ["Ga", 0.0, 0.8333, 0.4495], ["Ga", 1.0, 0.3333, 0.4495], ["N", 0.0, 0.5, 0.4353], ["N", 0.1667, 0.8333, 0.4353], ["N", 0.0, 0.0, 0.4353], ["N", 0.1667, 0.3333, 0.4353], ["N", 0.3333, 0.6667, 0.4353], ["N", 0.3333, 0.1667, 0.4353], ["N", 0.5, 0.5, 0.4353], ["N", 0.6667, 0.8333, 0.4353], ["N", 0.5, 0.0, 0.4353], ["N", 0.6667, 0.3333, 0.4353], ["N", 0.8333, 0.6667, 0.4353], ["N", 0.8333, 0.1667, 0.4353], ["Ga", 0.0, 0.5, 0.3919], ["Ga", 0.1667, 0.8333, 0.3919], ["Ga", 0.0, 0.0, 0.3919], ["Ga", 0.1667, 0.3333, 0.3919], ["Ga", 0.3333, 0.6667, 0.3919], ["Ga", 0.3333, 0.1667, 0.3919], ["Ga", 0.5, 0.5, 0.3919], ["Ga", 0.6667, 0.8333, 0.3919], ["Ga", 0.5, 0.0, 0.3919], ["Ga", 0.6667, 0.3333, 0.3919], ["Ga", 0.8333, 0.6667, 0.3919], ["Ga", 0.8333, 0.1667, 0.3919], ["N", 0.1667, 0.6667, 0.3777], ["N", 0.3333, 1.0, 0.3777], ["N", 0.1667, 0.1667, 0.3777], ["N", 0.3333, 0.5, 0.3777], ["N", 0.5, 0.8333, 0.3777], ["N", 0.5, 0.3333, 0.3777], ["N", 0.6667, 0.6667, 0.3777], ["N", 0.8333, 1.0, 0.3777], ["N", 0.6667, 0.1667, 0.3777], ["N", 0.8333, 0.5, 0.3777], ["N", 0.0, 0.8333, 0.3777], ["N", 1.0, 0.3333, 0.3777], ["H", 0.3333, 1.0, 0.355], ["H", 0.1667, 0.1667, 0.355], ["H", 0.3333, 0.5, 0.355], ["H", 0.5, 0.8333, 0.355], ["H", 0.6667, 0.6667, 0.355], ["H", 0.6667, 0.1667, 0.355], ["H", 0.8333, 0.5, 0.355], ["H", 0.0, 0.8333, 0.355], ["H", 1.0, 0.3333, 0.355], ["Ga", 0.9995, 0.4985, 0.9987], ["Ga", 0.166, 0.8359, 0.9984], ["Ga", 0.9981, 0.0002, 0.9999], ["Ga", 0.1654, 0.331, 0.0031], ["Ga", 0.3329, 0.6681, 0.004], ["Ga", 0.3347, 0.1709, 0.0031], ["Ga", 0.5023, 0.5031, 0.0012], ["Ga", 0.6675, 0.8372, 0.0011], ["Ga", 0.4985, 0.0006, 0.998], ["Ga", 0.6664, 0.3329, 0.996], ["Ga", 0.8336, 0.6687, 0.0002], ["Ga", 0.8287, 0.1634, 0.999], ["N", 0.1643, 0.6689, 0.0138], ["N", 0.3331, 0.0007, 0.0138], ["N", 0.1653, 0.1653, 0.0155], ["N", 0.3334, 0.5003, 0.0153], ["N", 0.4995, 0.8364, 0.0148], ["N", 0.5026, 0.3365, 0.0145], ["N", 0.6684, 0.6705, 0.015], ["N", 0.8338, 0.0014, 0.0148], ["N", 0.6638, 0.1656, 0.0135], ["N", 0.8339, 0.5005, 0.0125], ["N", 0.0011, 0.8348, 0.0139], ["N", 0.9964, 0.3308, 0.0139], ["Ga", 0.1651, 0.6671, 0.0574], ["Ga", 0.3337, 0.9993, 0.0573], ["Ga", 0.166, 0.1659, 0.0584], ["Ga", 0.334, 0.4998, 0.0584], ["Ga", 0.5009, 0.8352, 0.0579], ["Ga", 0.5017, 0.3341, 0.0575], ["Ga", 0.6673, 0.6675, 0.0578], ["Ga", 0.8337, 0.0008, 0.0576], ["Ga", 0.666, 0.1666, 0.0566], ["Ga", 0.8328, 0.4994, 0.0565], ["Ga", 0.0003, 0.8336, 0.0572], ["Ga", 0.9983, 0.3326, 0.0574], ["N", 0.0, 0.5, 0.0718], ["N", 0.1667, 0.8333, 0.0718], ["N", 0.0, 0.0, 0.0718], ["N", 0.1667, 0.3333, 0.0718], ["N", 0.3333, 0.6667, 0.0718], ["N", 0.3333, 0.1667, 0.0718], ["N", 0.5, 0.5, 0.0718], ["N", 0.6667, 0.8333, 0.0718], ["N", 0.5, 0.0, 0.0718], ["N", 0.6667, 0.3333, 0.0718], ["N", 0.8333, 0.6667, 0.0718], ["N", 0.8333, 0.1667, 0.0718], ["Ga", 0.0, 0.5, 0.1152], ["Ga", 0.1667, 0.8333, 0.1152], ["Ga", 0.0, 0.0, 0.1152], ["Ga", 0.1667, 0.3333, 0.1152], ["Ga", 0.3333, 0.6667, 0.1152], ["Ga", 0.3333, 0.1667, 0.1152], ["Ga", 0.5, 0.5, 0.1152], ["Ga", 0.6667, 0.8333, 0.1152], ["Ga", 0.5, 0.0, 0.1152], ["Ga", 0.6667, 0.3333, 0.1152], ["Ga", 0.8333, 0.6667, 0.1152], ["Ga", 0.8333, 0.1667, 0.1152], ["N", 0.1667, 0.6667, 0.1294], ["N", 0.3333, 1.0, 0.1294], ["N", 0.1667, 0.1667, 0.1294], ["N", 0.3333, 0.5, 0.1294], ["N", 0.5, 0.8333, 0.1294], ["N", 0.5, 0.3333, 0.1294], ["N", 0.6667, 0.6667, 0.1294], ["N", 0.8333, 1.0, 0.1294], ["N", 0.6667, 0.1667, 0.1294], ["N", 0.8333, 0.5, 0.1294], ["N", 0.0, 0.8333, 0.1294], ["N", 1.0, 0.3333, 0.1294], ["Ga", 0.1667, 0.6667, 0.1728], ["Ga", 0.3333, 1.0, 0.1728], ["Ga", 0.1667, 0.1667, 0.1728], ["Ga", 0.3333, 0.5, 0.1728], ["Ga", 0.5, 0.8333, 0.1728], ["Ga", 0.5, 0.3333, 0.1728], ["Ga", 0.6667, 0.6667, 0.1728], ["Ga", 0.8333, 1.0, 0.1728], ["Ga", 0.6667, 0.1667, 0.1728], ["Ga", 0.8333, 0.5, 0.1728], ["Ga", 0.0, 0.8333, 0.1728], ["Ga", 1.0, 0.3333, 0.1728], ["N", 0.0, 0.5, 0.187], ["N", 0.1667, 0.8333, 0.187], ["N", 0.0, 0.0, 0.187], ["N", 0.1667, 0.3333, 0.187], ["N", 0.3333, 0.6667, 0.187], ["N", 0.3333, 0.1667, 0.187], ["N", 0.5, 0.5, 0.187], ["N", 0.6667, 0.8333, 0.187], ["N", 0.5, 0.0, 0.187], ["N", 0.6667, 0.3333, 0.187], ["N", 0.8333, 0.6667, 0.187], ["N", 0.8333, 0.1667, 0.187], ["Ga", 0.0, 0.5, 0.2304], ["Ga", 0.1667, 0.8333, 0.2304], ["Ga", 0.0, 0.0, 0.2304], ["Ga", 0.1667, 0.3333, 0.2304], ["Ga", 0.3333, 0.6667, 0.2304], ["Ga", 0.3333, 0.1667, 0.2304], ["Ga", 0.5, 0.5, 0.2304], ["Ga", 0.6667, 0.8333, 0.2304], ["Ga", 0.5, 0.0, 0.2304], ["Ga", 0.6667, 0.3333, 0.2304], ["Ga", 0.8333, 0.6667, 0.2304], ["Ga", 0.8333, 0.1667, 0.2304], ["N", 0.1667, 0.6667, 0.2446], ["N", 0.3333, 1.0, 0.2446], ["N", 0.1667, 0.1667, 0.2446], ["N", 0.3333, 0.5, 0.2446], ["N", 0.5, 0.8333, 0.2446], ["N", 0.5, 0.3333, 0.2446], ["N", 0.6667, 0.6667, 0.2446], ["N", 0.8333, 1.0, 0.2446], ["N", 0.6667, 0.1667, 0.2446], ["N", 0.8333, 0.5, 0.2446], ["N", 0.0, 0.8333, 0.2446], ["N", 1.0, 0.3333, 0.2446], ["H", 0.3333, 1.0, 0.2672], ["H", 0.1667, 0.1667, 0.2672], ["H", 0.3333, 0.5, 0.2672], ["H", 0.5, 0.8333, 0.2672], ["H", 0.6667, 0.6667, 0.2672], ["H", 0.6667, 0.1667, 0.2672], ["H", 0.8333, 0.5, 0.2672], ["H", 0.0, 0.8333, 0.2672], ["H", 1.0, 0.3333, 0.2672], ["Ti", 0.6575, 0.5066, 0.7524], ["Ti", 0.5511, 0.4642, 0.8357], ["O", 0.4548, 0.1429, 0.9108], ["N", 0.1894, 0.2929, 0.7559], ["O", 0.4975, 0.5073, 0.6643], ["N", 0.0026, 0.0189, 0.958], ["O", 0.0099, 0.1698, 0.9146], ["N", 0.6355, 0.1614, 0.7769], ["O", 0.3248, 0.1731, 0.9611], ["O", 0.8536, 0.3622, 0.8074], ["N", 0.9472, 0.3209, 0.8659], ["Ti", 0.4885, 0.8119, 0.9419], ["O", 0.8523, 0.3757, 0.7129], ["Ti", 0.5514, 0.7128, 0.7598], ["N", 0.024, 0.1184, 0.7135], ["N", 0.6546, 0.8391, 0.9587], ["Ti", 0.0874, 0.3136, 0.8865], ["O", 0.8565, 0.1803, 0.6632], ["O", 0.816, 0.8368, 0.7026], ["O", 0.1704, 0.8626, 0.9569], ["O", 0.6848, 0.6592, 0.7771], ["N", 0.4256, 0.5469, 0.8537], ["Sc", 0.876, 0.8408, 0.7856], ["O", 0.3246, 0.3217, 0.7039], ["O", 0.4809, 0.7171, 0.9094], ["Ti", 0.3668, 0.3282, 0.7682], ["O", 0.7225, 0.048, 0.9044], ["Sc", 0.6501, 0.1576, 0.9334], ["Ti", 0.8099, 0.9923, 0.7237], ["N", 0.0925, 0.3092, 0.8163], ["Ti", 0.1108, 0.0616, 0.7432], ["Ti", 0.3415, 0.9796, 0.6864], ["Ti", 0.6639, 0.2539, 0.8147], ["O", 0.5024, 0.7058, 0.7193], ["O", 0.0013, 0.6866, 0.7085], ["Ti", 0.2999, 0.4791, 0.8214], ["O", 0.5249, 0.3141, 0.7491], ["O", 0.6373, 0.1599, 0.8486], ["Sc", 0.324, 0.1823, 0.8783], ["Ti", 0.0113, 0.4166, 0.8299], ["N", 0.6755, 0.5323, 0.7111], ["N", 0.472, 0.9776, 0.9541], ["O", 0.195, 0.2637, 0.8638], ["O", 0.182, 0.034, 0.9139], ["O", 0.9273, 0.0403, 0.8547], ["O", 0.4663, 0.1261, 0.7105], ["Sc", 0.301, 0.7538, 0.796], ["O", 0.0318, 0.4042, 0.7653], ["O", 0.1802, 0.0032, 0.7077], ["O", 0.6559, 0.9844, 0.7086], ["O", 0.2036, 0.057, 0.8398], ["Ti", 0.1899, 0.9787, 0.8015], ["N", 0.6184, 0.5633, 0.9062], ["Sc", 0.5093, 0.3201, 0.6949], ["O", 0.3391, 0.1587, 0.6632], ["Ti", 0.9849, 0.8419, 0.6932], ["Ti", 0.4177, 0.5302, 0.8937], ["O", 0.4794, 0.972, 0.6621], ["N", 0.9983, 0.5093, 0.665], ["O", 0.3443, 0.3297, 0.9108], ["Ti", 0.3132, 0.4687, 0.6825], ["O", 0.0368, 0.9901, 0.6616], ["O", 0.1806, 0.5824, 0.827], ["O", 0.281, 0.112, 0.7651], ["Ti", 0.8299, 0.0095, 0.931], ["O", 0.8355, 0.6979, 0.9593], ["Ti", 0.5036, 0.8348, 0.6897], ["N", 0.7378, 0.8867, 0.7578], ["O", 0.6795, 0.3718, 0.6648], ["N", 0.3292, 0.6536, 0.6641], ["N", 0.3314, 0.8286, 0.7071], ["N", 0.168, 0.3228, 0.6626], ["O", 0.9369, 0.7046, 0.8953], ["O", 0.6222, 0.3899, 0.8075], ["O", 0.7468, 0.0268, 0.8158], ["O", 0.6219, 0.7956, 0.6628], ["Ti", 0.6815, 0.6664, 0.6833], ["O", 0.8322, 0.5241, 0.7601], ["Sc", 0.7771, 0.1045, 0.8595], ["Ti", 0.7797, 0.6932, 0.8827], ["O", 0.799, 0.1329, 0.9586], ["Sc", 0.0228, 0.6972, 0.7555], ["Sc", 0.5256, 0.3704, 0.9327], ["O", 0.3384, 0.6616, 0.962], ["Ti", 0.1478, 0.1632, 0.9388], ["N", 0.3806, 0.3764, 0.8078], ["Sc", 0.452, 0.0924, 0.755], ["Ti", 0.6837, 0.0121, 0.7801], ["Ti", 0.1912, 0.6706, 0.6844], ["Sc", 0.8296, 0.3341, 0.7574], ["O", 0.0355, 0.4936, 0.9586], ["N", 0.6499, 0.3132, 0.9553], ["N", 0.2122, 0.4832, 0.9053], ["Ti", 0.0776, 0.13, 0.8336], ["O", 0.3643, 0.6048, 0.7878], ["O", 0.1918, 0.6785, 0.7603], ["N", 0.0451, 0.8049, 0.7959], ["O", 0.7179, 0.6359, 0.8446], ["O", 0.8507, 0.1481, 0.7545], ["Ti", 0.3328, 0.0318, 0.9402], ["Sc", 0.9813, 0.3256, 0.6881], ["Ti", 0.6811, 0.6904, 0.94], ["O", 0.3441, 0.9565, 0.7941], ["O", 0.175, 0.8248, 0.6629], ["Ti", 0.1649, 0.1603, 0.6833], ["O", 0.466, 0.5073, 0.7522], ["N", 0.0374, 0.0561, 0.7903], ["Ti", 0.1872, 0.4952, 0.9449], ["N", 0.8117, 0.8416, 0.9125], ["O", 0.5028, 0.3312, 0.8624], ["O", 0.9842, 0.8673, 0.7438], ["O", 0.1854, 0.5002, 0.7074], ["O", 0.1834, 0.3349, 0.9616], ["Sc", 0.2244, 0.5111, 0.7512], ["Ti", 0.0306, 0.2324, 0.7772], ["Ti", 0.8486, 0.5081, 0.6866], ["O", 0.505, 0.8509, 0.7758], ["O", 0.5296, 0.5203, 0.9608], ["N", 0.8407, 0.6811, 0.6645], ["Sc", 0.9993, 0.8371, 0.9297]]}, "definitions": "The barrier for holes is the channel's valence edge less the insulator's, and that for electrons is the insulator's conduction edge less the channel's. By our own rule, the glass's valence edge passes over one filled level for every 20 anions, which in oxides usually puts it 0.2 to 0.7 eV under the highest, and with nitrogen can put it further. Its conduction edge passes over up to as many empty levels that are spread over fewer than ten atoms.", "run_times": ["r²SCAN and HSE06 on the channel's crystal (4 atoms): 11 s on 16 vCPUs (Intel Xeon).", "melt, quench and vibrations of the glass with PET-MAD, 6 runs (107 atoms): 2,523 to 2,847 s each on 4 vCPUs (AMD EPYC).", "r²SCAN relaxation of the glass in the DFT code, 6 runs (107 atoms): 175 to 436 s each on 16 vCPUs (AMD EPYC).", "levels of the glass in the DFT code, once with HSE06 and twice with dielectric-dependent PBE0, 6 runs (107 atoms): 275 to 639 s each on 16 vCPUs (AMD EPYC, Intel Xeon).", "melt and quench of the insulator on the channel with PET-MAD, 10 runs (288 atoms): 622 to 2,831 s each on 16 vCPUs (AMD EPYC, Intel Xeon).", "r²SCAN relaxation of the stack in the DFT code, 10 runs (378 atoms): 328 to 604 s each on 16 vCPUs (AMD EPYC)."]}